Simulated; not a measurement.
{"formula": "Ba2Zr7O16", "space_group": "R-3", "property": "band gap", "method": {"name": "HSE06, without phonons or spin–orbit coupling, but for the values that name the coupling", "program": "dft"}, "notes": ["HSE06's band edges were sought on its k-mesh, at points where the ground state's bands lie at or near their edges, and where its own levels pointed to a narrower gap. So a place that symmetry doesn't fix is usually taken from those bands, and is only rough.", "Coordinates of k are in the reciprocal axes of the conventional cell."], "structure": {"cell": {"a": 6.479, "c": 27.197}, "sites": [["Ba", "6c", 0, 0, 0.3337], ["Zr", "3a", 0, 0, 0], ["Zr", "18f", 0.0021, 0.3689, 0.8837], ["O", "6c", 0, 0, 0.2342], ["O", "6c", 0, 0, 0.4315], ["O", "18f", 0.0054, 0.2693, 0.9551], ["O", "18f", 0.0132, 0.2889, 0.1374]], "relaxed_in": "r²SCAN", "starting_structure": "a calculated one from the Materials Project"}, "values": {"band_gap_eV": 5.43, "gap_type": "indirect", "valence_top_at": "zone-boundary point k = (0, 0, 1.5)", "conduction_bottom_at": "near k = (0.67, −0.34, 0.18)", "least_direct_gap_eV": 5.66, "least_direct_gap_at": "near k = (0.51, −0.32, 1.28)", "band_gap_with_spin_orbit_eV": 5.43}, "ground_state": {"method": "r²SCAN", "program": "dft", "energy_above_hull_meV_per_atom": 34, "band_gap_eV": 4.35, "magnetic_order": "none"}, "notes_on_the_results": {"notes": ["Spin–orbit coupling doesn't change the gap in r²SCAN on this structure, and so is taken not to change HSE06's."], "on_the_method": {"known_error": "In our tests on crystals other than halides to which it gave 4 to 6 eV, HSE06 missed 14 measured band gaps by 0.4 eV on average, nearly always too narrow, and 28 edges of absorption by as much, either way."}}, "run_times": {"this_property": ["HSE06 single point with band energies (25 atoms, 25 k-points, bands at 4 k-points): 32 s on 16 vCPUs (Intel Xeon).", "r²SCAN+SOC single point with band energies (25 atoms, 32 k-points, with a search for the band edges over many further k-points): 15 s on 16 vCPUs (AMD EPYC).", "Together these used 13 vCPU-minutes.", "Of these, the runs added for a study of the band edges with spin–orbit coupling (methods run: r²SCAN+SOC) used 4.0 vCPU-minutes.", "A calculation may also rest on runs that weren't added for it."]}}